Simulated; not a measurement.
{"formula": "YPd3B", "space_group": "P4mm", "property": "relaxed structure and formation energy", "method": {"name": "r²SCAN", "program": "dft", "known_error": "On alloys and other crystals with few anions or none in our tests, it missed measured formation enthalpies by 0.05 eV per atom and volumes by 1.5% on average. Its competing phases and elements may have used any of our builds. Put on one zero, their energies agreed within 0.13 meV per atom in nine of ten, but about one magnetic run in fifty ended in another state."}, "notes": ["A learned potential took the relaxation's first steps, and DFT finished it. No distortion of lower symmetry was looked for, except any that an order of spins or orbitals brings, so the crystal may be unstable against one.", "The hull is built from a list of measured and predicted phases of these elements, in the same method. Most of those were relaxed by a learned potential and then loosely by DFT, which in a few left the potential's cell as it was.", "In our tests the cohesive energies of 22 transition metals missed by 0.4 eV per atom on average, and a compound carries its elements' errors in proportion.", "The states at the Fermi level are averaged over about 0.1 eV.", "A label such as Pd1 counts that element's sites, in the structure's order."], "values": {"formation_energy_eV_per_atom": -0.71, "energy_above_hull_meV_per_atom": 67, "cohesive_energy_eV_per_atom": 5.23, "band_gap_eV": 0.0, "states_at_fermi_level_per_eV_per_atom": 0.2, "unenhanced_sommerfeld_coefficient_mJ_per_K2_per_mol_of_atoms": 0.46, "density_g_per_cm3": 8.92, "volume_Å3_per_atom": 15.59, "magnetic_order": "none", "dimensions_of_bonding": 3, "is_polar": true, "nearest_neighbours_Å": {"Pd–B": 2.09, "Y–Pd": 2.87}, "neighbours": {"Y": "12 Pd (4 at 2.87, 4 at 3.13 and 4 at 3.19 Å)", "Pd1": "1 B at 2.09 Å, 4 Pd at 2.79 Å and 4 Y at 2.87 Å", "Pd2": "2 B at 2.17 Å (133° apart), 6 Pd (2 at 2.79 and 4 at 2.82 Å) and 4 Y (2 at 3.13 and 2 at 3.19 Å)", "B": "5 Pd (1 at 2.09 and 4 at 2.17 Å) [BPd₅ square pyramid]"}, "shortest_distances_of_other_pairs_Å": {"Y–Y": 3.99}, "lowest_mixture_of_other_formulas": [{"formula": "Y2Pd6B", "space_group": "R-3m", "share_of_atoms": 0.81, "formation_energy_eV_per_atom": -0.847, "structure_is_from": "Alexandria"}, {"formula": "YB4", "space_group": "P4/mbm", "share_of_atoms": 0.1, "formation_energy_eV_per_atom": -0.66, "structure_is_from": "the Materials Project"}, {"formula": "Pd2B", "space_group": "Pnnm", "share_of_atoms": 0.09, "formation_energy_eV_per_atom": -0.277, "structure_is_from": "the Materials Project"}], "energy_above_that_mixture_meV_per_atom": 67}, "structure": {"cell": {"a": 3.985, "c": 4.909}, "sites": [["Y", "1a", 0, 0, 0], ["Pd", "1b", 0.5, 0.5, 0.1082], ["Pd", "2c", 0.5, 0, 0.5075], ["B", "1b", 0.5, 0.5, 0.6834]], "relaxed_in": "r²SCAN", "before_relaxation": {"source": "a calculated one from the Open Quantum Materials Database", "space_group": "P4mm", "cell": {"a": 4.018, "c": 4.932}, "sites": [["Y", "1a", 0, 0, 0], ["Pd", "1b", 0.5, 0.5, 0.1051], ["Pd", "2c", 0.5, 0, 0.5086], ["B", "1b", 0.5, 0.5, 0.6805]]}}, "notes_on_the_results": {"notes": ["The formation energy is relative to hcp Y (ferromagnetic in r²SCAN, unlike the real metal; the moments lower that metal by about 40 meV per Y atom), fcc Pd (ferromagnetic in r²SCAN, unlike the real metal; the moments lower that metal by about 10 meV per Pd atom) and α-rhombohedral B.", "Another structure of this formula, one from the Materials Project in space group Pm-3m, lies 83 meV per atom above the crystal.", "No lower state came from starting with parallel spins."]}, "run_times": {"relaxation_and_ground_state": ["The learned potential PET-MAD, first guess at the structure, which DFT may not use (5 atoms): 13 s on 4 vCPUs (Intel Xeon).", "r²SCAN single point, 5 runs (5 atoms): from 8 s (392 k-points, light settings) to 13 s (392 k-points, spin-polarised, light settings) on 4 vCPUs, summing to 53 s.", "r²SCAN relaxation (5 atoms, 490 k-points, 6 steps): 21 s on 4 vCPUs (Intel Xeon).", "r²SCAN single point with band energies (5 atoms, 588 k-points, bands at 258 k-points): 22 s on 4 vCPUs (Intel Xeon).", "Together these used 7.3 vCPU-minutes."]}}